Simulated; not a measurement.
{"formula": "LaNiZnN", "space_group": "P4/nmm", "property": "plasma frequency and Fermi velocity", "method": {"name": "r²SCAN", "program": "The DFT code and BoltzTraP2 26.3.1", "known_error": "In our tests on 28 metals, its plasma frequencies missed the measured ones by 13% in the median and were mostly too high, most of all in the magnets Fe and FeSn, at 1.7 and 2.6 times the measured."}, "notes": ["BoltzTraP2 interpolated the bands from 164 irreducible k-points. The sums over the Fermi surface are at 300 K, without spin–orbit coupling. The plasma frequency is Drude's, unscreened. All electrons are taken to have one mean free path λ, which isn't calculated. Correlations that make electrons heavier are left out."], "values": {"plasma_frequency_eV": 3.54, "rms_fermi_velocity_1e5_m_per_s": 6.24, "resistivity_times_mean_free_path_1e-16_ohm_m2": 25.2, "lowest_plasma_frequency_eV": 2.21, "highest_plasma_frequency_eV": 4.05, "resistivity_times_mean_free_path_along_best_axis_1e-16_ohm_m2": 19.5, "resistivity_times_mean_free_path_along_worst_axis_1e-16_ohm_m2": 59.4}, "structure": {"origin_choice": 2, "cell": {"a": 3.851, "c": 8.695}, "sites": [["La", "2c", 0.25, 0.25, 0.3504], ["Ni", "2c", 0.25, 0.25, 0.8329], ["Zn", "2a", 0.75, 0.25, 0], ["N", "2c", 0.25, 0.25, 0.6257]], "relaxed_in": "r²SCAN", "starting_structure": "a calculated one from the Alexandria database"}, "ground_state": {"method": "r²SCAN", "program": "dft", "energy_above_hull_meV_per_atom": 62, "magnetic_order": "none"}, "notes_on_the_results": {"notes": ["The plasma frequency is 4.05 eV in the ab plane and 2.21 along c, with a root mean square of 3.54. On their own k-mesh, these sums have 0.20 states per eV and atom at the Fermi level.", "The resistivity times λ is 19.5 × 10⁻¹⁶ Ω m² in the ab plane and 59.4 along c, with a harmonic mean of 25.2."]}, "run_times": {"this_property": ["r²SCAN single point with band energies, 2 runs (8 atoms, 384 k-points): 17 s (bands at 72 k-points) and 19 s (bands at 164 k-points) on 4 vCPUs.", "r²SCAN single point with band energies (8 atoms, 384 k-points, bands at 320 k-points): 11 s on 16 vCPUs (AMD EPYC).", "BoltzTraP2, band interpolation and Boltzmann transport, 2 runs (8 atoms, 5 bands): 4 s (72 irreducible k-points) and 5 s (164 irreducible k-points) on 4 vCPUs (AMD EPYC).", "Together these used 5.9 vCPU-minutes."]}}